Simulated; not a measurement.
{"formula": "CsAgCu2S2", "space_group": "C2/m", "property": "band gap", "method": {"name": "HSE06, without phonons or spin–orbit coupling, but for the values that name the coupling", "program": "dft", "known_error": "In our tests on 80 compounds of Cu or Ag, HSE06 missed the measured gap by 0.35 eV on average, and was usually too narrow."}, "notes": ["HSE06's band edges were sought on its k-mesh, at points where the ground state's bands lie at or near their edges, and where its own levels pointed to a narrower gap. So a place that symmetry doesn't fix is usually taken from those bands, and is only rough.", "Coordinates of k are in the reciprocal axes of the conventional cell."], "structure": {"cell": {"a": 9.736, "b": 5.307, "c": 6.346, "beta": 92.19}, "sites": [["Cs", "2a", 0, 0, 0], ["Ag", "2d", 0, 0.5, 0.5], ["Cu", "4f", 0.25, 0.25, 0.5], ["S", "4i", 0.3189, 0, 0.7485]], "relaxed_in": "r²SCAN+rVV10", "starting_structure": "a calculated one from the Open Quantum Materials Database"}, "values": {"band_gap_eV": 2.65, "gap_type": "indirect", "valence_top_at": "zone-boundary point k = (0, 0, 0.5)", "conduction_bottom_at": "zone-boundary point k = (0.5, 0.5, 0)", "least_direct_gap_eV": 3.01, "least_direct_gap_at": "near k = (0, 0, 0.33)", "band_gap_with_spin_orbit_eV": 2.64}, "ground_state": {"method": "r²SCAN+rVV10", "program": "dft", "energy_above_hull_meV_per_atom": 42, "band_gap_eV": 1.78, "magnetic_order": "none"}, "notes_on_the_results": {"notes": ["The gap with spin–orbit coupling is HSE06's, less the 0.01 eV that the coupling takes from the gap in r²SCAN on this structure."]}, "run_times": {"this_property": ["HSE06 single point with band energies (6 atoms, 75 k-points, bands at 5 k-points): 25 s on 16 vCPUs (Intel Xeon).", "r²SCAN single point, 2 runs (6 atoms): 6 s (60 k-points) and 12 s (240 k-points) on 4 vCPUs (Intel Xeon).", "r²SCAN single point with band energies, 2 runs (6 atoms, 60 k-points): 16 s (bands at 22 k-points) and 20 s (bands at 113 k-points) on 4 vCPUs (Intel Xeon).", "r²SCAN+SOC single point with band energies (6 atoms, 60 k-points, with a search for the band edges over many further k-points): 18 s on 16 vCPUs (Intel Xeon).", "Together these used 15 vCPU-minutes.", "Of these, the runs added for a study of the band edges with spin–orbit coupling (methods run: r²SCAN, r²SCAN+SOC) used 8.4 vCPU-minutes.", "A calculation may also rest on runs that weren't added for it."]}}